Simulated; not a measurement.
{"material": "amorphous Zr₇₇Ti₂₃ oxide", "nominal_atomic_percent": {"O": 66.67, "Ti": 7.67, "Zr": 25.67}, "how_its_cells_were_made": "The learned potential PET-MAD-S 1.6 cooled 6 melts of about 102 atoms (starting temperature 3500 to 3900 K) at 79 to 240 K/ps, with its pressure corrected to DFT's, to 45% of their starting temperature, and then to 300 K in a few ps. VASP, in r²SCAN+rVV10 without spin, then relaxed each glass's atoms and volume at 0 K. Springs kept the hot anions from pairing. So fast a quench leaves more disorder than a real glass has, and the composition may really crystallise or unmix.", "cell": "Number 6 of 6. One cell's values scatter about the glass's.", "atoms_in_the_cell": {"O": 68, "Ti": 8, "Zr": 26}, "structure": {"method": "A learned potential's quench, last relaxed in r²SCAN+rVV10 by our DFT code.", "cubic_cell_side_angstrom": 10.84, "positions_angstrom": {"O": [[2.46, 3.48, 8.33], [1.33, 6.51, 8.35], [0.2, 7.9, 5.87], [7.11, 6.79, 7.11], [3.46, 0.88, 6.2], [8.04, 3.51, 9.27], [4.19, 0.14, 2.53], [1.98, 0.94, 3.5], [10.16, 1.07, 2.9], [5.37, 6.48, 0.69], [7.71, 3.9, 6.57], [6.98, 4.46, 0.66], [7.77, 0.39, 3.75], [7.51, 5.83, 4.34], [4.82, 4.05, 3.09], [9.64, 2.44, 5.26], [2.09, 8.66, 2.3], [8.09, 6.51, 1.81], [9.4, 0.05, 8.75], [3.29, 1.02, 9.52], [5.65, 9.68, 7.04], [4.22, 4.31, 10.38], [2.44, 5.86, 2.58], [4.5, 9.48, 9.62], [0.97, 0.39, 7.84], [3.32, 7.53, 4.16], [8.62, 9.1, 1.18], [8.87, 1.67, 0.34], [7.49, 9.25, 9.58], [1.25, 2.06, 6.05], [8.4, 8.33, 3.72], [10.66, 9.21, 3.19], [1.21, 4.66, 10.75], [5.71, 9.3, 4.43], [9.66, 4.21, 1.04], [4.95, 6.88, 9.07], [5.04, 8.96, 1.14], [2.22, 9.49, 5.03], [3.89, 2.13, 0.95], [0.82, 1.99, 10.34], [10.55, 4.21, 3.75], [6.07, 4.72, 8.32], [5.13, 6.52, 3.09], [10.38, 6.84, 0.58], [2.99, 9.68, 7.44], [1.28, 8.83, 9.44], [2.58, 7.03, 10.77], [10.76, 10.44, 0.46], [3.56, 7.27, 7.06], [7.48, 6.42, 9.85], [4.91, 2.3, 7.47], [5.32, 1.57, 4.17], [1.6, 3.17, 2.26], [1.68, 5.88, 5.3], [6.56, 0.68, 1.55], [2.78, 3.44, 4.55], [5.26, 6.95, 5.52], [7.74, 3.48, 3.23], [8.28, 9.25, 6.08], [9.71, 5.53, 6.48], [2.47, 10.57, 0.64], [10.69, 6.65, 3.08], [4.28, 4.75, 6.27], [10.33, 3.05, 8.12], [9.82, 5.37, 9.47], [10.76, 0.0, 5.54], [8.0, 1.17, 6.93], [6.34, 0.75, 8.92]], "Ti": [[0.55, 6.36, 6.61], [5.85, 0.08, 3.4], [8.69, 5.65, 0.27], [0.9, 6.41, 10.16], [1.79, 0.03, 6.21], [9.39, 7.81, 2.22], [5.73, 5.15, 10.22], [5.19, 6.13, 7.24]], "Zr": [[3.74, 5.43, 4.34], [6.83, 2.59, 7.91], [3.16, 2.97, 6.57], [4.48, 0.29, 7.99], [9.28, 10.11, 4.43], [0.6, 2.38, 4.09], [0.65, 4.91, 2.07], [8.24, 1.79, 2.3], [6.0, 8.12, 10.37], [10.14, 1.46, 7.06], [1.28, 10.79, 9.8], [8.81, 4.27, 4.9], [3.68, 2.24, 2.99], [7.55, 10.2, 7.74], [4.06, 8.77, 5.68], [3.71, 7.42, 1.85], [2.65, 3.03, 10.24], [4.47, 0.16, 0.52], [3.02, 8.05, 8.85], [6.49, 5.16, 2.55], [7.11, 7.69, 5.17], [1.28, 7.72, 4.06], [10.04, 3.18, 10.08], [8.83, 10.54, 10.66], [8.26, 5.31, 8.05], [1.15, 10.47, 2.18]]}}, "density": {"method": "The volume that VASP's r²SCAN+rVV10 gave after the learned potential's quench.", "known_error": "It was 4% from the measured density (root mean square) in 45 oxide glasses and dense films.", "g_per_cm3": 5.01}, "thermal_conductivity": {"method": "Calculated by the harmonic theory of Allen and Feldman, in r²SCAN+rVV10 without spin, by our plane-wave PAW DFT code. That relaxed the cell's atoms again at its volume, to 0.003 eV/Å, and found its force constants by perturbation theory, at 500 eV and Γ. They were interpolated to 4×4×4 wavevectors, with the long-ranged forces of the Born charges. A mode's diffusivity sums its couplings to the others by the heat flux, and we gave that sum's delta function a Gaussian's standard deviation of 1.1 meV, which is four spacings of the lower half of the modes. The modes have Bose–Einstein statistics, and the structure is frozen at every temperature. Anharmonicity, the long free paths of sound waves, any electrons' heat and a film's interfaces are left out.", "known_error": "It usually reads low, and it failed its check on films. For about 55 bulk oxide glasses at room temperature, it gave a median 0.8 of the measured value, and 0.65 to 1.1 for eight in ten. About a quarter of those were measured as diffusivities, which we multiplied by our own heat capacities. For 19 oxide and nitride films the median was 0.8 too, but that range was 0.5 to 1.6, and it predicted the changes between one laboratory's films no better than assuming none. In–Zn and In–Ga–Zn oxides read 0.45 to 0.75, and no oxide of Hf or Zr could be checked. Other temperatures are nearly unchecked, and the cold values can be much lower still, as Si₃N₄'s was at 100 K.", "at_300_k_w_per_m_k": 1.03, "along_x_y_and_z_at_300_k_w_per_m_k": [1.06, 0.96, 1.08], "by_temperature_w_per_m_k": {"100 K": 0.482, "150 K": 0.695, "200 K": 0.849, "250 K": 0.958, "300 K": 1.03, "400 K": 1.13, "500 K": 1.18, "600 K": 1.21}}, "dielectric_response": {"method": "Perturbation theory in r²SCAN+rVV10 by our DFT code, on a shifted 2×2×2 mesh, with the ions' part from the harmonic modes at Γ. One soft mode can dominate that part in a cell.", "known_error": "These weren't themselves checked against measurements. In 356 oxide cells both constants were a median 2% above those of a method in VASP, whose static constant erred by about 25% against measured oxides. That one was 1.6 to 1.8 times too high for five of nine films with much La or Zr, and only 0.4 to 0.6 of the four highest measured constants, those of Nb₂O₅, SrTa₂O₆, LaLuO₃ and a bismuth borate.", "electronic_dielectric_constant": 4.77, "static_dielectric_constant": 22.3, "mean_born_charges_e": {"O": -2.56, "Ti": 4.78, "Zr": 5.22}}, "notes_on_the_results": {"remarks": ["2 of the 6 melts showed Bragg peaks at first, and ended amorphous only when cooled again, faster."]}, "run_times": ["r²SCAN+rVV10 relaxation, perturbation theory with a field and Allen–Feldman sums in our DFT code (102 atoms): 562 s on 16 vCPUs (AMD EPYC)."]}